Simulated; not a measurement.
{"formula": "NpPuO6Br2", "space_group": "C2/m", "property": "relaxed structure and formation energy", "method": {"name": "r²SCAN+U (U = 1 eV on Np and 1 eV on Pu)", "program": "dft", "known_error": "On 18 oxides and halides of Np and Pu in our tests, each left out of the fit of its elements' energies, it missed measured formation enthalpies by 0.04 eV per atom on average, but, partly against estimated enthalpies, it put some halides 0.05 to 0.27 too low."}, "notes": ["DFT took every step of the relaxation. No distortion of lower symmetry was looked for, except any that an order of spins or orbitals brings, so the crystal may be unstable against one.", "The values with spin–orbit coupling rest on a further run, with no atom moved and the spins started along c. All the others leave it out.", "The hull is built from a list of measured and predicted phases of these elements, in the same method. Most of those were relaxed by a learned potential and then loosely by DFT, which in a few left the potential's cell as it was.", "The energies of the metals with a U, and of O₂, F₂ and Cl₂, each have a shift that is fitted to measured formation enthalpies.", "In our tests on halides, partly against estimated enthalpies, the method favoured trivalent Np too much, by up to 0.25 eV per atom, which bears on the energy above the hull.", "The density takes Pu's mass number as 244.", "The states at the Fermi level are averaged over about 0.1 eV.", "A label such as O1 counts that element's sites, in the structure's order.", "Our list of phases has no other structure of this formula, so none was compared.", "The moments on plutonium are the spins alone, without the orbital moment, which opposes the spin and is usually as large or larger. The real moments on plutonium, and their order, may be quite different, or they may vanish.", "Neptunium and plutonium have no stable isotopes, so this crystal is radioactive.", "The formation energy isn't corrected for spin–orbit coupling.", "r²SCAN+U can choose the wrong magnetic order, or give one to a crystal that really has none."], "caution": "Some of these results are doubtful; see the notes after them.", "structure": {"cell": {"a": 12.09, "b": 5.695, "c": 6.165, "beta": 90.66}, "sites": [["Np", "2a", 0, 0, 0], ["Pu", "2d", 0, 0.5, 0.5], ["Br", "4i", 0.2446, 0, 1.001], ["O", "4i", 0.3575, 0, 0.5059], ["O", "8j", 0.0006, 0.2299, 0.2172]], "relaxed_in": "r²SCAN+U (U = 1 eV on Np and 1 eV on Pu)", "before_relaxation": {"source": "a calculated one from the Alexandria database", "space_group": "C2/m", "cell": {"a": 12.08, "b": 5.686, "c": 6.206, "beta": 93.6}, "sites": [["Np", "2a", 0, 0, 0], ["Pu", "2d", 0, 0.5, 0.5], ["Br", "4i", 0.2425, 0, 0.9921], ["O", "4i", 0.3535, 0, 0.4845], ["O", "8j", 0.0029, 0.234, 0.2186]]}}, "values": {"formation_energy_eV_per_atom": -2.081, "energy_above_hull_meV_per_atom": 141, "band_gap_eV": 0.0, "states_at_fermi_level_per_eV_per_atom": 0.29, "unenhanced_sommerfeld_coefficient_mJ_per_K2_per_mol_of_atoms": 0.69, "density_g_per_cm3": 5.77, "volume_Å3_per_atom": 21.22, "magnetic_order": "ferrimagnetic", "kind_of_order_is_decided_in_this_method": false, "net_moment_μB_per_formula_unit": 0.17, "band_gap_with_spin_orbit_eV": 0.0, "states_at_fermi_level_with_spin_orbit_per_eV_per_atom": 0.32, "dimensions_of_bonding": 3, "is_polar": false, "nearest_neighbours_Å": {"Pu–O": 1.72, "Np–O": 1.87, "Br–Br": 2.85}, "neighbours": {"Np": "4 O at 1.87 Å and 2 Br at 2.96 Å [NpO₄Br₂ octahedron, uneven bonds]", "Pu": "6 O (2 at 1.72 and 4 at 2.33 Å, the nearest two 180° apart) [PuO₆ octahedron, uneven bonds, angles 83 to 97°]", "Br": "2 Br at 2.85 Å and 1 Np at 2.96 Å", "O1": "1 Pu at 1.72 Å", "O2": "1 Np at 1.87 Å and 1 Pu at 2.33 Å"}, "lowest_mixture_of_other_formulas": [{"formula": "NpO3", "space_group": "I4/mcm", "share_of_atoms": 0.4, "formation_energy_eV_per_atom": -2.846, "structure_is_by_analogy": true}, {"formula": "PuO2", "space_group": "Fm-3m", "share_of_atoms": 0.3, "formation_energy_eV_per_atom": -3.613, "structure_is_from": "the Materials Project"}, {"formula": "Br2", "share_of_atoms": 0.2}, {"formula": "O2", "share_of_atoms": 0.1}], "energy_above_that_mixture_meV_per_atom": 141, "lower_form_from_a_second_start": {"space_group": "P-1", "cell": {"a": 6.702, "b": 10.541, "c": 13.448, "alpha": 109.28, "beta": 99.69, "gamma": 102.25}, "sites": [["Np", "1a", 0, 0, 0], ["Np", "1e", 0.5, 0.5, 0], ["Np", "2i", 0.2485, 0.2489, 0.4978], ["Pu", "2i", 0.1323, 0.1294, 0.7526], ["Pu", "2i", 0.3788, 0.3756, 0.2465], ["Br", "2i", 0.1128, 0.6282, 0.4989], ["Br", "2i", 0.1276, 0.6174, 0.0015], ["Br", "2i", 0.3514, 0.8728, 0.9989], ["Br", "2i", 0.3879, 0.8718, 0.5007], ["O", "2i", 0.0828, 0.0927, 0.3753], ["O", "2i", 0.0922, 0.815, 0.2478], ["O", "2i", 0.0995, 0.0886, 0.9121], ["O", "2i", 0.1552, 0.4321, 0.2462], ["O", "2i", 0.1581, 0.1634, 0.5894], ["O", "2i", 0.1653, 0.1526, 0.1261], ["O", "2i", 0.3334, 0.3407, 0.8693], ["O", "2i", 0.3395, 0.334, 0.4061], ["O", "2i", 0.3546, 0.0715, 0.7514], ["O", "2i", 0.3972, 0.6805, 0.7515], ["O", "2i", 0.4052, 0.4071, 0.0914], ["O", "2i", 0.4135, 0.4054, 0.6203]]}}, "notes_on_the_results": {"notes": ["Through its 2 Br and 4 O, Np shares corners with 4 Pu. Through its 6 O, Pu shares corners with 4 Np.", "Started from a learned potential's guess instead, DFT relaxes the crystal into another form, with space group P-1 and 21.16 Å³ per atom, which is 11 meV per atom lower, and which the energy above the hull doesn't count. That form is ferrimagnetic, with moments of up to 1.62 μB within atomic spheres.", "Neighbours in that form: Np1 and Np3 have 4 O at 1.86 to 1.87 Å and 2 Br at 2.95 to 2.98 Å [NpO₄Br₂ octahedron, uneven bonds]. Np2 has 4 O (2 at 1.91 and 2 at 1.94 Å) and 2 Br at 3.01 Å [NpO₄Br₂ octahedron, uneven bonds]. Pu1 and Pu2 have 6 O (2 at 1.73 and 4 at 2.22 to 2.37 Å, the nearest two 179° apart) [PuO₆ octahedron, uneven bonds, angles 81 to 102°]. Br1, Br2, Br3 and Br4 have 2 Br at 2.68 to 2.97 Å and 1 Np at 2.95 to 3.01 Å. O1, O3, O5, O6, O7, O8, O11 and O12 have 1 Np at 1.86 to 1.94 Å and 1 Pu at 2.22 to 2.37 Å. O2, O4, O9 and O10 have 1 Pu at 1.73 Å.", "The other values and the later notes are of the crystal, and not of that form.", "The formation energy is relative to Np's fitted energy, Pu's fitted energy, solid Br₂ and O₂'s fitted energy.", "The magnetic order is undecided, since the lowest states are too close to rank with confidence.", "In its magnetic order, a distortion shifts atoms by up to 0.03 Å, which is averaged out in the structure that is given.", "Occupations of the f shells' natural orbitals, out of 1 for each spin, with U = 1 eV on Np and 1 eV on Pu: half of Np, majority 0.48 × 2, 0.33, 0.24, 0.21, 0.18, 0.16 and minority 0.46, 0.45, 0.24, 0.20, 0.18, 0.17, 0.00; half of Np, majority 0.49 × 2, 0.26, 0.23, 0.21, 0.20, 0.01 and minority 0.49, 0.48, 0.26, 0.22, 0.21, 0.19, 0.00; Pu, majority 0.98 × 2, 0.70, 0.39, 0.38, 0.08, 0.06 and minority 0.65, 0.28, 0.27, 0.08, 0.07, 0.03, 0.00. These 5f orbitals are found without spin–orbit coupling, which would mix them, so the real states are combinations of them.", "The electrons with a U may settle in several states, and this is the lowest that a search found in this cell. An order of f orbitals can distort a crystal far more here than it really does.", "Its electrons could fill whole bands, but these overlap the next by at least 1.76 eV.", "The crystal comes out as a metal with its U, which suits insulators: a U favours moments, and an order of charges or orbitals that would open a gap can be missed."]}, "run_times": {"relaxation_and_ground_state": ["The learned potential PET-OMat, first guess at the structure, which DFT may not use (10 atoms): 8 s on 4 vCPUs (Intel Xeon).", "r²SCAN+U single point, 17 runs: from 62 s to 3.6 min (both of those: 10 atoms, 48 k-points, spin-polarised) on 4 vCPUs (Intel Xeon), summing to 32 min.", "r²SCAN+U single point, 46 runs (spin-polarised): from 19 s (10 atoms, 144 k-points, light settings) to 8.2 min (20 atoms, 96 k-points) on 16 vCPUs, summing to 81 min.", "r²SCAN+U single point, 2 runs (spin-polarised): 11 min (20 atoms, 240 k-points) and 15 min (40 atoms, 140 k-points) on 32 vCPUs (Intel Xeon).", "r²SCAN+U search for the lowest filling of the orbitals, 5 runs (spin-polarised, light settings): from 78 s (20 atoms, 8 k-points) to 2.8 min (10 atoms, 15 k-points) on 4 vCPUs (Intel Xeon), summing to 9.8 min.", "r²SCAN+U search for the lowest filling of the orbitals (40 atoms, 4 k-points, spin-polarised, light settings): 84 s on 16 vCPUs (Intel Xeon).", "r²SCAN+U relaxation, 16 runs (spin-polarised): from 1.7 min (10 atoms, 90 k-points, 5 steps) to 89 min (40 atoms, 60 k-points, 12 steps) on 16 vCPUs (Intel Xeon), summing to 4.6 h.", "r²SCAN+U relaxation, 3 runs (20 atoms, spin-polarised): from 26 min (240 k-points, 2 steps) to 83 min (96 k-points, 19 steps) on 32 vCPUs (Intel Xeon), summing to 2.4 h.", "r²SCAN+U single point with band energies (20 atoms, 192 k-points, bands at 178 k-points, spin-polarised): 7.7 min on 16 vCPUs (Intel Xeon).", "r²SCAN+U single point with density of states (20 atoms, 60 k-points, 480-point k-mesh for the density of states, spin-polarised): 5.8 min on 16 vCPUs (Intel Xeon).", "r²SCAN+U+SOC single point with density of states (20 atoms, 60 k-points, 480-point k-mesh for the density of states): 50 min on 16 vCPUs (Intel Xeon).", "Together these used 206 vCPU-hours."]}}